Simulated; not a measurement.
{"material": "amorphous SiO₂/largely crystalline HfO₂ with an oxide layer of 50% In and 50% U", "family": "dipole layers between amorphous silica and largely crystalline hafnia", "design": {"dopant": "U", "codopant": "In", "share": 50}, "added_cations_1e14_per_cm2": {"In": 3.63, "U": 3.63}, "method": "Learned potentials made this structure. NEP89 quenched the two films, and PET-MAD relaxed them, and then, with every mass set to 25 u, melted the middle of the stack at 5000 K, held it at 3200 K for 4.5 ps, cooled it to 1400 K in 9 ps and then to 100 K, and relaxed it. r²SCAN at 500 eV (PAW, Γ point, dipole correction) then relaxed it for up to 12 steps, towards 0.12 eV/Å. Atoms tagged 0 stayed where the potentials put them, and those tagged 2 moved as one body. The undoped stacks' and crystalline oxides' values were calculated beforehand in the DFT code, with the same PAW files. A threshold shift is the vacuum step of a blank, which is the same stack with a layer of HfO₂, less this stack's.", "check_against_measurements": "This method missed its check: for six elements, differences between mean shifts were 0.32 V off, where 0.25 was allowed and predicting no change gives 0.44. That supports a large change's direction, and not its size. The other quantities are unchecked. No measured shift was compared for In. No measured shift was compared for U.", "limits": "There is no silicon channel, gate metal or fixed charge, and the layer was put at the interface by hand. The potentials have no explicit long-range electrostatics. PET-MAD's energies favour large dipoles more than r²SCAN's do, so it probably exaggerates differences between layers. The slab's free faces can set its gap. The melt's height is fixed by an assumed volume for each oxide, which the added thickness mostly repeats.", "note": "This is one small glass. Its step scatters from glass to glass by 0.6 to 1.2 V, depending on the layer, so only the mean of many is a prediction. A state's shares are as the DFT code divides it among the atoms, and another division would give other shares.", "zero_of_the_shifts": "The blank only adds HfO₂ to HfO₂, which should shift nothing, yet its vacuum step lies 0.26 ± 0.05 V from that of the stack with no layer, for an unknown cause. So the zero of these shifts is unsure by about that much, and those from the blank were mostly more negative than the measured ones. This layer's mean shift is negative from the blank and positive from the stack with no layer, so the calculation doesn't show which way it moves a threshold.", "threshold_shift_of_all_cells_V": {"mean": -0.14, "standard_error": 0.062, "cells": 125, "mean_from_the_stack_with_no_layer": 0.115}, "r2SCAN": {"vacuum_step_hafnia_less_silica_eV": -1.615, "slab_gap_eV": 1.479, "highest_filled_state_shares": {"O": 0.95, "Si": 0.0, "Hf": 0.05, "U": 0.0, "In": 0.0}, "lowest_empty_state_shares": {"O": 0.12, "Si": 0.0, "Hf": 0.01, "U": 0.87, "In": 0.0}, "threshold_shift_V": -0.21, "largest_force_left_eV_per_angstrom": 0.111, "dopants": {"In": {"effective_coordination_number": 4.75, "oxygen_bond_angstrom": 2.129, "share_of_its_oxygens_on_Si": 0.11, "share_of_its_oxygens_on_Hf": 0.67}, "U": {"effective_coordination_number": 5.03, "oxygen_bond_angstrom": 2.052, "share_of_its_oxygens_on_Si": 0.19, "share_of_its_oxygens_on_Hf": 0.52}}, "Si_O_Si_bridges": 45, "oxygens_on_one_Si": 6, "O_O_bonds": 0}, "structure_from_the_learned_potentials": {"cell_angstrom": [10.5, 10.5, 30.0], "elements": "O Si O O O O O O Si Si O O O Si O O O Si O O Si O O O Si Si O Si Si Si Si O O O O O O Si Si O Si O Si O O O O O Si Si O O O Si O O O Si O O Si O Si O O Si Si O O O O O Hf O O O Hf O O O O O O O O O Hf O Hf O O O O O O O Hf O O O O O Hf O Hf O O O Hf O Hf Hf Hf O O O Hf O Hf Hf O O O Hf Hf O Hf O Hf O O Hf O O O Hf O Hf Hf Hf O Hf O O O O O U O O O In O O O In O U In U O O O O U O In O O O", "tags": "11000011000111110101000110110001100010001001010111000100100101010110100021211122221122221212212211122111121222221212111121122122212211111212211111111111111111111111111111", "positions_angstrom": [[0.823, 0.389, 12.914], [0.831, 1.092, 9.495], [7.84, 9.416, 5.844], [8.157, 5.403, 7.634], [1.144, 0.239, 6.091], [3.814, 4.537, 5.832], [6.817, 8.663, 10.434], [6.974, 0.83, 9.773], [5.002, 1.686, 6.367], [2.759, 5.348, 6.794], [5.724, 2.92, 5.621], [4.616, 1.255, 12.667], [4.738, 10.198, 10.375], [4.552, 10.284, 12.008], [8.935, 3.924, 12.466], [9.365, 6.32, 17.348], [7.448, 3.324, 9.142], [9.671, 5.003, 11.567], [1.737, 1.59, 8.213], [3.116, 9.586, 12.337], [8.158, 5.497, 6.006], [0.932, 2.723, 5.893], [3.029, 6.828, 6.213], [9.214, 5.001, 10.005], [9.707, 8.068, 11.822], [9.995, 9.21, 8.897], [9.716, 8.454, 10.26], [1.574, 3.389, 11.515], [6.322, 9.556, 6.41], [4.019, 7.942, 6.829], [8.679, 4.283, 8.684], [5.052, 5.446, 10.214], [0.79, 4.793, 11.579], [1.177, 5.092, 6.693], [6.14, 9.698, 8.028], [0.122, 8.522, 5.848], [4.072, 9.633, 20.904], [4.744, 5.787, 8.691], [5.435, 4.437, 6.075], [9.903, 0.354, 8.946], [4.639, 4.074, 11.022], [5.652, 0.36, 5.75], [0.051, 3.935, 6.471], [5.288, 4.293, 12.48], [9.838, 3.474, 7.866], [5.286, 2.778, 10.343], [8.956, 8.503, 7.884], [1.496, 10.421, 10.439], [1.565, 9.832, 11.963], [6.305, 2.21, 9.245], [4.578, 7.365, 8.265], [5.369, 8.294, 5.997], [9.338, 4.465, 5.517], [6.847, 8.406, 12.071], [8.583, 6.984, 5.606], [2.973, 9.179, 6.738], [0.779, 2.391, 10.483], [1.333, 9.26, 6.695], [5.412, 1.902, 7.912], [1.608, 2.825, 13.041], [9.041, 8.372, 6.262], [5.779, 9.462, 12.703], [1.845, 1.586, 6.594], [8.394, 8.756, 12.499], [5.596, 4.886, 7.638], [1.243, 1.533, 13.957], [6.17, 9.915, 9.629], [3.397, 1.702, 6.184], [0.723, 8.47, 12.257], [3.217, 5.222, 8.377], [0.969, 8.95, 8.252], [6.674, 5.241, 5.377], [6.482, 7.921, 24.197], [3.425, 6.219, 13.924], [10.439, 6.182, 24.57], [1.181, 5.14, 19.135], [0.004, 8.013, 17.203], [10.494, 4.703, 15.169], [2.38, 9.678, 24.618], [5.185, 9.67, 24.567], [2.699, 4.423, 22.794], [10.48, 4.434, 22.607], [9.278, 2.725, 20.978], [6.584, 2.621, 20.486], [2.381, 6.173, 24.611], [7.955, 0.924, 22.806], [6.481, 0.921, 24.194], [7.627, 9.675, 24.623], [0.001, 4.349, 20.556], [10.486, 0.925, 22.61], [6.894, 4.48, 14.604], [10.431, 2.686, 24.561], [2.705, 0.923, 22.802], [9.414, 8.09, 19.188], [5.236, 7.915, 22.609], [7.958, 7.928, 22.813], [5.433, 0.847, 20.459], [10.447, 1.82, 14.923], [6.503, 4.194, 18.549], [5.228, 4.42, 22.601], [2.375, 2.677, 24.612], [6.625, 6.131, 20.352], [5.304, 4.461, 20.437], [6.578, 9.62, 20.495], [8.238, 9.723, 19.15], [10.488, 7.939, 22.618], [1.429, 10.201, 20.297], [7.952, 4.429, 22.8], [3.819, 6.172, 23.084], [7.622, 2.675, 24.612], [9.07, 6.178, 23.097], [1.231, 4.427, 24.19], [2.888, 6.189, 18.277], [5.234, 0.917, 22.606], [4.252, 9.435, 16.708], [5.184, 6.166, 24.562], [5.461, 7.842, 20.518], [9.32, 5.986, 20.94], [2.783, 9.546, 19.139], [8.363, 6.428, 19.206], [5.18, 2.673, 24.559], [4.165, 6.162, 20.993], [9.12, 10.051, 20.915], [1.237, 7.928, 24.2], [1.232, 0.927, 24.195], [9.155, 4.391, 18.953], [3.821, 9.674, 23.089], [7.627, 6.171, 24.621], [9.065, 2.678, 23.087], [4.237, 6.166, 16.834], [10.437, 9.686, 24.581], [3.816, 2.674, 23.083], [4.074, 2.652, 20.877], [9.339, 1.147, 18.862], [4.159, 7.866, 18.969], [0.042, 4.548, 17.237], [5.597, 1.211, 15.695], [6.477, 4.422, 24.189], [0.015, 1.006, 20.595], [9.074, 9.678, 23.101], [2.706, 7.926, 22.805], [2.777, 2.722, 19.079], [1.316, 2.658, 20.464], [3.778, 4.446, 19.058], [9.506, 6.509, 12.132], [7.533, 1.885, 13.729], [3.96, 0.891, 18.981], [7.764, 2.702, 18.672], [6.945, 7.988, 18.539], [3.485, 2.624, 17.075], [9.508, 9.766, 17.198], [1.475, 6.195, 14.715], [0.973, 2.816, 17.783], [4.399, 3.458, 14.67], [1.71, 7.979, 18.316], [5.469, 7.769, 17.099], [3.064, 3.772, 11.052], [3.802, 0.826, 16.534], [0.018, 1.112, 16.92], [5.804, 2.514, 13.969], [1.952, 0.215, 17.567], [6.764, 0.854, 18.63], [0.583, 7.892, 15.357], [6.19, 7.259, 15.226], [5.391, 5.854, 14.135], [6.361, 6.934, 12.531], [8.99, 3.446, 14.456], [2.454, 1.034, 14.886], [8.807, 2.984, 16.8], [1.647, 5.724, 16.768]]}, "structure_after_r2SCAN": {"cell_angstrom": [10.5, 10.5, 30.0], "elements": "O Si O O O O O O Si Si O O O Si O O O Si O O Si O O O Si Si O Si Si Si Si O O O O O O Si Si O Si O Si O O O O O Si Si O O O Si O O O Si O O Si O Si O O Si Si O O O O O Hf O O O Hf O O O O O O O O O Hf O Hf O O O O O O O Hf O O O O O Hf O Hf O O O Hf O Hf Hf Hf O O O Hf O Hf Hf O O O Hf Hf O Hf O Hf O O Hf O O O Hf O Hf Hf Hf O Hf O O O O O U O O O In O O O In O U In U O O O O U O In O O O", "tags": "11000011000111110101000110110001100010001001010111000100100101010110100021211122221122221212212211122111121222221212111121122122212211111212211111111111111111111111111111", "positions_angstrom": [[0.805, 0.488, 12.901], [0.818, 1.114, 9.483], [7.84, 9.416, 5.844], [8.157, 5.403, 7.634], [1.144, 0.239, 6.091], [3.814, 4.537, 5.832], [6.784, 8.693, 10.439], [6.953, 0.848, 9.79], [5.002, 1.686, 6.367], [2.759, 5.348, 6.794], [5.724, 2.92, 5.621], [4.654, 1.37, 12.634], [4.714, 10.246, 10.371], [4.546, 10.382, 11.999], [8.962, 3.984, 12.443], [9.534, 6.461, 17.335], [7.448, 3.324, 9.142], [9.675, 5.069, 11.531], [1.737, 1.59, 8.213], [3.104, 9.71, 12.369], [8.158, 5.497, 6.006], [0.932, 2.723, 5.893], [3.029, 6.828, 6.213], [9.178, 5.05, 9.994], [9.69, 8.122, 11.838], [9.995, 9.21, 8.897], [9.709, 8.482, 10.276], [1.569, 3.475, 11.435], [6.322, 9.556, 6.41], [4.019, 7.942, 6.829], [8.679, 4.283, 8.684], [5.071, 5.484, 10.213], [0.793, 4.881, 11.473], [1.177, 5.092, 6.693], [6.14, 9.698, 8.028], [0.122, 8.522, 5.848], [4.064, 9.836, 20.751], [4.744, 5.787, 8.691], [5.435, 4.437, 6.075], [9.903, 0.354, 8.946], [4.656, 4.123, 11.017], [5.652, 0.36, 5.75], [0.051, 3.935, 6.471], [5.303, 4.362, 12.481], [9.838, 3.474, 7.866], [5.278, 2.822, 10.33], [8.956, 8.503, 7.884], [1.487, 10.459, 10.444], [1.551, 9.909, 11.974], [6.293, 2.226, 9.241], [4.578, 7.365, 8.265], [5.369, 8.294, 5.997], [9.338, 4.465, 5.517], [6.804, 8.468, 12.071], [8.583, 6.984, 5.606], [2.973, 9.179, 6.738], [0.779, 2.439, 10.445], [1.333, 9.26, 6.695], [5.412, 1.902, 7.912], [1.564, 2.96, 12.978], [9.041, 8.372, 6.262], [5.766, 9.555, 12.696], [1.845, 1.586, 6.594], [8.355, 8.772, 12.514], [5.596, 4.886, 7.638], [1.24, 1.67, 13.888], [6.146, 9.942, 9.621], [3.397, 1.702, 6.184], [0.695, 8.557, 12.299], [3.217, 5.222, 8.377], [0.969, 8.95, 8.252], [6.674, 5.241, 5.377], [6.523, 8.144, 24.116], [3.389, 6.381, 13.846], [10.48, 6.405, 24.49], [1.519, 5.078, 19.088], [0.014, 8.228, 17.175], [10.439, 4.83, 15.101], [2.421, 9.901, 24.537], [5.226, 9.893, 24.486], [2.74, 4.646, 22.713], [10.52, 4.657, 22.527], [9.307, 2.947, 20.849], [6.616, 2.874, 20.446], [2.422, 6.396, 24.531], [7.996, 1.147, 22.726], [6.522, 1.144, 24.113], [7.668, 9.898, 24.543], [0.128, 4.519, 20.501], [10.527, 1.148, 22.53], [6.772, 4.669, 14.656], [10.472, 2.908, 24.481], [2.746, 1.146, 22.722], [9.408, 8.264, 19.122], [5.277, 8.138, 22.528], [7.998, 8.151, 22.732], [5.377, 1.089, 20.336], [10.47, 1.952, 14.881], [6.804, 4.582, 18.608], [5.269, 4.643, 22.52], [2.416, 2.9, 24.532], [6.716, 6.41, 20.411], [5.415, 4.75, 20.403], [6.563, 9.869, 20.397], [8.245, 9.895, 19.115], [10.528, 8.162, 22.537], [1.386, 10.367, 19.941], [7.992, 4.652, 22.72], [3.86, 6.395, 23.003], [7.663, 2.898, 24.532], [9.11, 6.401, 23.016], [1.272, 4.65, 24.11], [3.028, 6.307, 18.052], [5.275, 1.14, 22.525], [4.273, 9.69, 16.978], [5.225, 6.389, 24.482], [5.496, 8.063, 20.444], [9.429, 6.17, 20.839], [2.871, 9.648, 18.948], [8.413, 6.553, 19.158], [5.221, 2.896, 24.479], [4.215, 6.377, 20.936], [9.161, 10.237, 20.857], [1.278, 8.151, 24.12], [1.273, 1.15, 24.115], [9.347, 4.571, 18.89], [3.862, 9.897, 23.009], [7.668, 6.394, 24.541], [9.106, 2.901, 23.007], [4.363, 6.407, 16.559], [10.478, 9.909, 24.501], [3.856, 2.897, 23.002], [4.113, 2.926, 20.784], [9.315, 1.299, 18.833], [4.226, 7.94, 18.868], [0.109, 4.638, 17.131], [5.479, 1.423, 15.726], [6.518, 4.645, 24.108], [0.086, 1.171, 20.511], [9.114, 9.901, 23.021], [2.747, 8.149, 22.725], [2.772, 3.133, 19.072], [1.377, 2.815, 20.517], [4.066, 4.707, 18.892], [9.528, 6.558, 12.149], [7.461, 2.051, 13.85], [3.841, 1.158, 18.896], [7.884, 2.93, 18.756], [6.968, 8.157, 18.494], [3.347, 2.899, 17.069], [9.423, 9.935, 17.144], [1.427, 6.303, 14.62], [0.903, 2.88, 17.831], [4.318, 3.711, 14.683], [1.782, 8.038, 18.18], [5.562, 8.05, 16.984], [3.078, 3.835, 11.04], [3.674, 1.074, 16.522], [-0.047, 1.252, 16.875], [5.702, 2.693, 13.986], [1.891, 0.242, 17.286], [6.739, 1.179, 18.612], [0.606, 7.993, 15.354], [6.259, 7.519, 15.116], [5.315, 6.035, 14.201], [6.239, 7.018, 12.539], [8.973, 3.521, 14.42], [2.522, 1.242, 14.759], [8.848, 3.144, 16.786], [1.802, 5.657, 16.61]]}, "run_times": ["melt and quench of 2 cells with the learned potential PET-MAD, 64 runs (170 atoms): 2,720 to 5,560 s each on 4 vCPUs (AMD EPYC, Intel Xeon).", "r²SCAN relaxation, 128 runs (170 atoms): 458 to 3,159 s each on 16 vCPUs (AMD EPYC, Intel Xeon).", "HSE06 single point, 4 runs (170 atoms): 828 to 1,350 s each on 16 vCPUs (AMD EPYC, Intel Xeon)."]}